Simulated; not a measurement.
{"formula": "Sr5TaN4F2", "space_group": "Amm2", "property": "band gap", "method": {"name": "HSE06, without phonons or spin–orbit coupling, but for the values that name the coupling", "program": "dft", "known_error": "We have no test on such magnets, and in our tests on 44 magnetic insulators of 3d metals HSE06 missed the measured gap by 0.7 eV on average."}, "notes": ["Whether the gap is direct is judged in the zone of the magnetic cell, which is twice as large as the crystal's primitive cell and folds its bands.", "That is with the moments along c, and is only an estimate, since a magnet's band edges may be other states in the two methods.", "The remaining notes are on the crystal's structure and ground state.", "r²SCAN can choose the wrong magnetic order, or give one to a crystal that really has none."], "structure": {"cell": {"a": 7.378, "b": 10.081, "c": 6.092}, "sites": [["Sr", "2a", 0, 0, 0], ["Sr", "8f", 0.2716, 0.1767, 0.4972], ["Ta", "2b", 0.5, 0, 0.0067], ["N", "4c", 0.287, 0, 0.1982], ["N", "4e", 0.5, 0.1597, 0.8194], ["F", "4d", 0, 0.2266, 0.7988]], "relaxed_in": "r²SCAN", "starting_structure": "a calculated one from the Alexandria database"}, "values": {"band_gap_eV": 1.01, "gap_type": "indirect", "least_direct_gap_eV": 1.34, "band_gap_with_spin_orbit_eV": 1.01}, "ground_state": {"method": "r²SCAN", "program": "dft", "energy_above_hull_meV_per_atom": 70, "band_gap_eV": 0.7, "band_gap_with_spin_orbit_eV": 0.7, "magnetic_order": "antiferromagnetic"}, "notes_on_the_results": {"notes": ["Spin–orbit coupling doesn't change the gap in r²SCAN on this structure, and so is taken not to change HSE06's.", "The remaining notes are on the crystal's structure and ground state.", "Each spin is spread over several atoms or lies between them. The spin density's absolute value adds up to 0.93 μB per formula unit, and the moments within atomic spheres, without their signs, to 0.16. The state that counts as parallel spins has a net moment of 1.00 μB per formula unit."]}, "run_times": {"this_property": ["HSE06 single point with band energies (24 atoms, 18 k-points, bands at 8 k-points, spin-polarised): 2.1 min on 16 vCPUs (Intel Xeon).", "PBEsol+U single point (24 atoms, 8 k-points, spin-polarised): 13 s on 4 vCPUs (Intel Xeon).", "HSE06 single point (24 atoms, 18 k-points, spin-polarised): 2.9 min on 16 vCPUs (Intel Xeon).", "Together these used 81 vCPU-minutes."]}}